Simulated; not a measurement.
{"material": "amorphous Y₀.₈Pr₀.₂O₁.₅ on Si", "family": "amorphous insulators on silicon, germanium and other cubic channels", "design": {"channel": "Si", "host": "Y", "guest": "Pr", "share": 0.2, "nitrogen": 0}, "what": "one periodic stack of amorphous Y₀.₈Pr₀.₂O₁.₅ and Si(001), with two interfaces", "formula": "Pr9Y35O82Si88", "method": "A stack is periodic, with two abrupt interfaces on Si(001), and has no native oxide, interlayer, hydrogen or fixed charge. The insulator has just enough extra anions to take the electrons of the faces' cut bonds. The insulator was melted and quenched between the faces by the learned potential PET-MAD, with every mass set to 25 u, under restraints that keep the channel whole, its back bonds free of anions, the anions apart and the film unpolarised. Then r²SCAN relaxed it for up to about eight steps at one k-point, with the channel's inner planes held, and lined up the two sides by the potentials at their atoms. The insulator's edges are medians over 6 cells of the glass alone, which PET-MAD quenched and r²SCAN relaxed. They are from PBE0 with 1/ε∞ of exact exchange, in one snapshot of PET-MAD's zero-point and 300 K vibrations. The channel's edges are HSE06's at r²SCAN's lattice, with the valence edge raised as spin–orbit coupling raises r²SCAN's. The code is our DFT code, but for the channel's lattice and spin–orbit shift and the glass's ε∞, which are VASP's.", "check_against_measurements": {"summary": "This method failed its check, against internal photoemission from one group on 12 channels and photoemission from seven groups on silicon. Between channels, a change in the insulator's conduction edge over the channel's valence edge was 0.68 eV off (root mean square), where 0.5 was allowed and predicting no change gives 0.70. A change of insulator was 0.69 eV off for electrons, against 0.64, and 0.87 for holes, against 0.92. Without silica, both were about twice as far off as predicting no change. Against internal photoemission, the conduction edges of insulators other than silica lay 0.5 eV too low on silicon, on average, and 0.5 eV too high on germanium. Barriers for holes were 0.7 eV too high on average, and Al₂O₃'s and HfO₂'s on silicon 0.9 to 2.3 eV too high. Nine of the alloy channels weren't compared, SiGe among them. The channel's gap, which the barrier for electrons subtracts, is unchecked, as are the density, the permittivity and the bonds.", "properties": {}}, "known_limit": "Where our DFT code holds a lanthanide's 4f shell in the core, it uses pslibrary's PAW files with an added f projector. That projector was set by agreement with VASP, so a repeat in VASP isn't wholly independent.", "caveats": ["The potential feels no long-range field, and it sets where the ions near the interface end up, and so the interface's dipole. Melting eight pairs again in r²SCAN moved their mean barriers by up to 0.7 eV, and the standard errors leave that out.", "A stack has a gap if r²SCAN gives it over 0.3 eV at its one k-point. The others are averaged in, and the mean is unsound if they are the majority.", "The learned potential treated Pr as La. DFT has Pr with its 4f shell in the core, so the edges leave out any 4f levels.", "By our own rule, a cell is partly crystallised if its cations' strongest Bragg peak is over half a perfect crystal's. Glassy ones have 0.15 to 0.4 of it, and some lie between.", "The hybrid's gaps of these glasses can miss those of real films by about 2 eV either way. Silica's is 9.9 eV against a measured 8.9 (Afanas'ev and Stesmans, 2000)."], "against_photoemission": "This very pair wasn't compared. In the check's Y₂O₃ on Si, the insulator's conduction edge over the channel's valence edge is 0.13 eV below the median of 2 series of measurements (whose values span 0.4 eV), and the barrier for holes is 0.14 eV below the median of 2 series of measurements (whose values span 0.8 eV). This design may miss by another amount.", "this_stack": {"electron_barrier_ev": 2.193, "hole_barrier_ev": 2.123, "r2scan_gap_at_one_k_point_ev": 0.022}, "mean_of_all_stacks": {"electron_barrier_ev": 1.777, "hole_barrier_ev": 2.537, "percent_with_a_gap": 90.0}, "partly_crystallised": false, "strongest_bragg_peak_of_the_cations": 0.245, "mean_atom_of_the_channel_faces": {"bonds_to_insulator_anions": 1.875, "bonds_to_insulator_cations": 0.0, "bonds_along_the_face": 0.125, "share_with_under_four_bonds": 0.0}, "largest_force_left_ev_angstrom": 0.3, "quench_ps": 13.8, "structure_from_learned_potential": {"lattice_angstrom": [[10.88, 0.0, 0.0], [0.0, 10.88, 0.0], [0.0, 0.0, 32.559]], "sites_fractional": [["Si", 0.0216, 0.0034, 0.419], ["Si", 0.2177, 0.2224, 0.4243], ["Si", 0.0165, 0.5174, 0.4171], ["Si", 0.2312, 0.7239, 0.4178], ["Si", 0.5131, 0.0121, 0.4199], ["Si", 0.7314, 0.2097, 0.4223], ["Si", 0.5166, 0.4877, 0.4131], ["Si", 0.7293, 0.7083, 0.4129], ["Si", 0.1226, 0.3672, 0.3788], ["Si", 0.3721, 0.1267, 0.3801], ["Si", 0.1319, 0.8709, 0.3756], ["Si", 0.3729, 0.6119, 0.377], ["Si", 0.6321, 0.3521, 0.375], ["Si", 0.8758, 0.1128, 0.3787], ["Si", 0.621, 0.8678, 0.3777], ["Si", 0.8776, 0.6157, 0.3726], ["Si", 0.9944, 0.2468, 0.3359], ["Si", 0.2537, 0.0009, 0.3351], ["Si", 0.0002, 0.7511, 0.3338], ["Si", 0.2453, 0.4922, 0.3349], ["Si", 0.494, 0.2447, 0.3343], ["Si", 0.7483, 0.9942, 0.3354], ["Si", 0.4945, 0.746, 0.3351], ["Si", 0.7474, 0.4912, 0.3335], ["Si", 0.125, 0.125, 0.2924], ["Si", 0.375, 0.375, 0.2924], ["Si", 0.125, 0.625, 0.2924], ["Si", 0.375, 0.875, 0.2924], ["Si", 0.625, 0.125, 0.2924], ["Si", 0.875, 0.375, 0.2924], ["Si", 0.625, 0.625, 0.2924], ["Si", 0.875, 0.875, 0.2924], ["Si", 0.0, 0.0, 0.2506], ["Si", 0.25, 0.25, 0.2506], ["Si", 0.0, 0.5, 0.2506], ["Si", 0.25, 0.75, 0.2506], ["Si", 0.5, 0.0, 0.2506], ["Si", 0.75, 0.25, 0.2506], ["Si", 0.5, 0.5, 0.2506], ["Si", 0.75, 0.75, 0.2506], ["Si", 0.125, 0.375, 0.2088], ["Si", 0.375, 0.125, 0.2088], ["Si", 0.125, 0.875, 0.2088], ["Si", 0.375, 0.625, 0.2088], ["Si", 0.625, 0.375, 0.2088], ["Si", 0.875, 0.125, 0.2088], ["Si", 0.625, 0.875, 0.2088], ["Si", 0.875, 0.625, 0.2088], ["Si", 0.0, 0.25, 0.1671], ["Si", 0.25, 0.0, 0.1671], ["Si", 0.0, 0.75, 0.1671], ["Si", 0.25, 0.5, 0.1671], ["Si", 0.5, 0.25, 0.1671], ["Si", 0.75, 0.0, 0.1671], ["Si", 0.5, 0.75, 0.1671], ["Si", 0.75, 0.5, 0.1671], ["Si", 0.125, 0.125, 0.1253], ["Si", 0.375, 0.375, 0.1253], ["Si", 0.125, 0.625, 0.1253], ["Si", 0.375, 0.875, 0.1253], ["Si", 0.625, 0.125, 0.1253], ["Si", 0.875, 0.375, 0.1253], ["Si", 0.625, 0.625, 0.1253], ["Si", 0.875, 0.875, 0.1253], ["Si", 0.9968, 0.0041, 0.082], ["Si", 0.2457, 0.2556, 0.0825], ["Si", 0.9982, 0.5038, 0.0831], ["Si", 0.2498, 0.7507, 0.0834], ["Si", 0.4992, 0.9997, 0.0864], ["Si", 0.7532, 0.2514, 0.0841], ["Si", 0.4944, 0.5052, 0.0827], ["Si", 0.7477, 0.7558, 0.0824], ["Si", 0.1247, 0.3853, 0.0392], ["Si", 0.377, 0.1246, 0.046], ["Si", 0.1287, 0.8809, 0.0426], ["Si", 0.3729, 0.6312, 0.0387], ["Si", 0.6269, 0.3809, 0.0448], ["Si", 0.8746, 0.1314, 0.0384], ["Si", 0.623, 0.8874, 0.0419], ["Si", 0.8794, 0.6376, 0.0412], ["Si", 0.9811, 0.2819, 0.9959], ["Si", 0.2746, 0.9873, 0.0015], ["Si", 0.0195, 0.7511, 0.9976], ["Si", 0.2231, 0.5336, 0.9947], ["Si", 0.5357, 0.2173, 0.0095], ["Si", 0.6979, 0.0578, 0.0018], ["Si", 0.4836, 0.7801, 0.9992], ["Si", 0.766, 0.4933, 0.0033], ["O", 0.2702, 0.769, 0.4637], ["O", 0.4881, 0.5992, 0.6139], ["O", 0.6243, 0.5966, 0.7103], ["O", 0.2256, 0.6927, 0.647], ["O", 0.3621, 0.4095, 0.554], ["Y", 0.7645, 0.5297, 0.6674], ["Y", 0.9207, 0.3697, 0.7431], ["Y", 0.1586, 0.9008, 0.6501], ["O", 0.1446, 0.9106, 0.5292], ["O", 0.6268, 0.1037, 0.4368], ["O", 0.2765, 0.8609, 0.8482], ["O", 0.7677, 0.4126, 0.7888], ["Y", 0.0356, 0.131, 0.8298], ["Y", 0.847, 0.4, 0.9153], ["O", 0.9483, 0.5534, 0.6998], ["O", 0.7831, 0.2709, 0.4631], ["O", 0.9545, 0.3182, 0.8552], ["Y", 0.6968, 0.2164, 0.6585], ["O", 0.0039, 0.5349, 0.8938], ["O", 0.6255, 0.8571, 0.6372], ["O", 0.8462, 0.1284, 0.622], ["O", 0.2604, 0.4754, 0.9518], ["Y", 0.786, 0.9101, 0.4951], ["O", 0.72, 0.0384, 0.9532], ["O", 0.3756, 0.8814, 0.9876], ["O", 0.0096, 0.2301, 0.5588], ["O", 0.6044, 0.5854, 0.5284], ["O", 0.7206, 0.2634, 0.8943], ["O", 0.2218, 0.0481, 0.9609], ["O", 0.4811, 0.2562, 0.9659], ["Y", 0.8032, 0.2406, 0.5604], ["Y", 0.2315, 0.543, 0.7798], ["Y", 0.6807, 0.7638, 0.7431], ["O", 0.4015, 0.0013, 0.7874], ["Pr", 0.6255, 0.7428, 0.5776], ["O", 0.7908, 0.6564, 0.6162], ["O", 0.0618, 0.4675, 0.6135], ["Pr", 0.737, 0.4698, 0.4876], ["Y", 0.2419, 0.234, 0.7147], ["O", 0.5246, 0.2358, 0.6234], ["Y", 0.9397, 0.6069, 0.5767], ["O", 0.4462, 0.2232, 0.7303], ["Y", 0.0502, 0.2438, 0.6285], ["O", 0.2058, 0.1869, 0.8645], ["Y", 0.3518, 0.1323, 0.6119], ["O", 0.6569, 0.9107, 0.7952], ["Pr", 0.0799, 0.3824, 0.5171], ["O", 0.14, 0.0678, 0.6111], ["O", 0.0028, 0.7218, 0.8277], ["Y", 0.805, 0.9163, 0.6532], ["Y", 0.1317, 0.5289, 0.6719], ["O", 0.7371, 0.3804, 0.6179], ["Y", 0.8865, 0.9762, 0.9169], ["O", 0.7402, 0.3546, 0.7054], ["Y", 0.5912, 0.3895, 0.7529], ["Y", 0.0668, 0.7622, 0.4947], ["O", 0.3541, 0.9466, 0.64], ["Y", 0.889, 0.5404, 0.8304], ["O", 0.253, 0.5453, 0.8504], ["O", 0.4382, 0.3303, 0.8728], ["O", 0.013, 0.267, 0.9479], ["O", 0.1106, 0.5998, 0.5347], ["Pr", 0.3775, 0.2059, 0.8139], ["O", 0.1125, 0.6319, 0.431], ["O", 0.4877, 0.4408, 0.4593], ["O", 0.0283, 0.5091, 0.7796], ["Y", 0.2126, 0.9273, 0.7728], ["Y", 0.2495, 0.0179, 0.8955], ["O", 0.1888, 0.1494, 0.7784], ["Pr", 0.5001, 0.7121, 0.4822], ["O", 0.6219, 0.318, 0.5336], ["O", 0.6071, 0.8553, 0.5161], ["O", 0.0065, 0.9469, 0.7852], ["O", 0.1893, 0.7242, 0.754], ["O", 0.551, 0.7309, 0.9599], ["Y", 0.5516, 0.4128, 0.5893], ["O", 0.8585, 0.8325, 0.7133], ["O", 0.8237, 0.0536, 0.5374], ["Y", 0.4801, 0.8864, 0.8378], ["O", 0.6217, 0.5992, 0.4233], ["Y", 0.7689, 0.2388, 0.8287], ["O", 0.9038, 0.7851, 0.5344], ["O", 0.9662, 0.9237, 0.4568], ["O", 0.7328, 0.5367, 0.9577], ["O", 0.1186, 0.1109, 0.4354], ["O", 0.5957, 0.2115, 0.7948], ["Y", 0.9834, 0.7058, 0.7525], ["Pr", 0.1168, 0.7251, 0.8806], ["Y", 0.3355, 0.9422, 0.517], ["O", 0.2527, 0.2827, 0.4684], ["O", 0.4412, 0.9549, 0.4584], ["O", 0.4505, 0.0494, 0.8758], ["O", 0.9763, 0.8719, 0.6205], ["Pr", 0.2936, 0.6059, 0.5784], ["O", 0.0176, 0.2369, 0.6979], ["Pr", 0.4494, 0.7717, 0.6675], ["O", 0.8784, 0.4461, 0.5401], ["Y", 0.5656, 0.051, 0.7481], ["O", 0.0621, 0.9615, 0.883], ["O", 0.8503, 0.0597, 0.8532], ["Y", 0.677, 0.6825, 0.9101], ["Y", 0.9479, 0.0571, 0.7303], ["O", 0.2187, 0.4314, 0.7234], ["O", 0.4344, 0.4705, 0.7894], ["O", 0.7364, 0.5232, 0.8744], ["Y", 0.9986, 0.997, 0.567], ["O", 0.5274, 0.7049, 0.8647], ["O", 0.9631, 0.4697, 0.4603], ["Y", 0.4306, 0.2886, 0.5074], ["O", 0.3896, 0.7617, 0.544], ["O", 0.9083, 0.1915, 0.7774], ["Pr", 0.1599, 0.3825, 0.8955], ["O", 0.9702, 0.8224, 0.9581], ["Y", 0.5448, 0.1995, 0.9083], ["Y", 0.8439, 0.8727, 0.8242], ["O", 0.8081, 0.6897, 0.7871], ["O", 0.7696, 0.7296, 0.4597], ["O", 0.7408, 0.0617, 0.7034], ["O", 0.3748, 0.1198, 0.5434], ["O", 0.138, 0.9832, 0.7101], ["O", 0.1215, 0.6444, 0.9845], ["O", 0.5173, 0.866, 0.7232], ["Y", 0.4554, 0.5192, 0.8528], ["O", 0.8653, 0.3816, 0.9916], ["O", 0.2414, 0.2676, 0.6484], ["O", 0.8011, 0.8223, 0.8875]]}, "structure_after_r2scan": {"lattice_angstrom": [[10.88, 0.0, 0.0], [0.0, 10.88, 0.0], [0.0, 0.0, 32.559]], "sites_fractional": [["Si", 0.0267, 0.0068, 0.4195], ["Si", 0.2215, 0.2297, 0.4243], ["Si", 0.018, 0.5231, 0.417], ["Si", 0.2319, 0.7286, 0.4181], ["Si", 0.5124, 0.0177, 0.4206], ["Si", 0.7275, 0.2201, 0.4201], ["Si", 0.5202, 0.4953, 0.4137], ["Si", 0.7276, 0.7185, 0.4128], ["Si", 0.1231, 0.3714, 0.3784], ["Si", 0.3717, 0.1295, 0.3798], ["Si", 0.1327, 0.8735, 0.375], ["Si", 0.3736, 0.6155, 0.3773], ["Si", 0.63, 0.3593, 0.3731], ["Si", 0.8762, 0.1157, 0.3795], ["Si", 0.6184, 0.8733, 0.3771], ["Si", 0.8766, 0.6214, 0.3731], ["Si", 0.9955, 0.2477, 0.3362], ["Si", 0.2543, 0.0025, 0.3349], ["Si", 0.0013, 0.7526, 0.3339], ["Si", 0.247, 0.4943, 0.335], ["Si", 0.494, 0.2459, 0.334], ["Si", 0.7496, 0.9968, 0.3356], ["Si", 0.4951, 0.7473, 0.3351], ["Si", 0.7497, 0.4949, 0.3333], ["Si", 0.125, 0.125, 0.2924], ["Si", 0.375, 0.375, 0.2924], ["Si", 0.125, 0.625, 0.2924], ["Si", 0.375, 0.875, 0.2924], ["Si", 0.625, 0.125, 0.2924], ["Si", 0.875, 0.375, 0.2924], ["Si", 0.625, 0.625, 0.2924], ["Si", 0.875, 0.875, 0.2924], ["Si", 0.0, 0.0, 0.2506], ["Si", 0.25, 0.25, 0.2506], ["Si", 0.0, 0.5, 0.2506], ["Si", 0.25, 0.75, 0.2506], ["Si", 0.5, 0.0, 0.2506], ["Si", 0.75, 0.25, 0.2506], ["Si", 0.5, 0.5, 0.2506], ["Si", 0.75, 0.75, 0.2506], ["Si", 0.125, 0.375, 0.2088], ["Si", 0.375, 0.125, 0.2088], ["Si", 0.125, 0.875, 0.2088], ["Si", 0.375, 0.625, 0.2088], ["Si", 0.625, 0.375, 0.2088], ["Si", 0.875, 0.125, 0.2088], ["Si", 0.625, 0.875, 0.2088], ["Si", 0.875, 0.625, 0.2088], ["Si", 0.0, 0.25, 0.1671], ["Si", 0.25, 0.0, 0.1671], ["Si", 0.0, 0.75, 0.1671], ["Si", 0.25, 0.5, 0.1671], ["Si", 0.5, 0.25, 0.1671], ["Si", 0.75, 0.0, 0.1671], ["Si", 0.5, 0.75, 0.1671], ["Si", 0.75, 0.5, 0.1671], ["Si", 0.125, 0.125, 0.1253], ["Si", 0.375, 0.375, 0.1253], ["Si", 0.125, 0.625, 0.1253], ["Si", 0.375, 0.875, 0.1253], ["Si", 0.625, 0.125, 0.1253], ["Si", 0.875, 0.375, 0.1253], ["Si", 0.625, 0.625, 0.1253], ["Si", 0.875, 0.875, 0.1253], ["Si", 0.9969, 0.0041, 0.082], ["Si", 0.2465, 0.2546, 0.0827], ["Si", 0.9989, 0.5048, 0.0829], ["Si", 0.2502, 0.7499, 0.0832], ["Si", 0.4985, 0.9987, 0.0857], ["Si", 0.7534, 0.2523, 0.0837], ["Si", 0.496, 0.5039, 0.0828], ["Si", 0.748, 0.7554, 0.0823], ["Si", 0.1266, 0.385, 0.0399], ["Si", 0.3761, 0.1245, 0.0455], ["Si", 0.1283, 0.8805, 0.0429], ["Si", 0.3753, 0.63, 0.0391], ["Si", 0.6263, 0.3803, 0.0439], ["Si", 0.8761, 0.1313, 0.0381], ["Si", 0.6239, 0.8858, 0.0412], ["Si", 0.8808, 0.6387, 0.0409], ["Si", 0.9837, 0.2828, 0.9965], ["Si", 0.2743, 0.9855, 0.0014], ["Si", 0.0235, 0.7499, 0.9967], ["Si", 0.2263, 0.532, 0.9953], ["Si", 0.5375, 0.2142, 0.0091], ["Si", 0.6996, 0.0567, 0.002], ["Si", 0.4837, 0.7792, 0.9982], ["Si", 0.7677, 0.4931, 0.0037], ["O", 0.2732, 0.7756, 0.4632], ["O", 0.5121, 0.619, 0.6131], ["O", 0.6219, 0.5677, 0.7169], ["O", 0.2494, 0.7137, 0.6456], ["O", 0.3748, 0.4218, 0.5564], ["Y", 0.7801, 0.5477, 0.6742], ["Y", 0.9369, 0.375, 0.7443], ["Y", 0.1782, 0.9216, 0.6497], ["O", 0.1486, 0.9279, 0.534], ["O", 0.624, 0.1143, 0.4341], ["O", 0.2815, 0.8602, 0.8481], ["O", 0.7785, 0.4113, 0.7894], ["Y", 0.0474, 0.1402, 0.8317], ["Y", 0.853, 0.4013, 0.9168], ["O", 0.9706, 0.5507, 0.7017], ["O", 0.7754, 0.2888, 0.4598], ["O", 0.9678, 0.3208, 0.8565], ["Y", 0.7315, 0.2245, 0.6573], ["O", 0.0071, 0.5379, 0.896], ["O", 0.6367, 0.8806, 0.6278], ["O", 0.8852, 0.1777, 0.6173], ["O", 0.2663, 0.4717, 0.9531], ["Y", 0.8019, 0.9221, 0.4987], ["O", 0.7194, 0.0405, 0.9528], ["O", 0.3741, 0.8791, 0.9874], ["O", 0.0385, 0.2547, 0.5573], ["O", 0.607, 0.5989, 0.526], ["O", 0.7368, 0.2575, 0.8949], ["O", 0.2201, 0.0449, 0.9607], ["O", 0.4882, 0.2467, 0.9643], ["Y", 0.8263, 0.2652, 0.5595], ["Y", 0.2381, 0.5448, 0.7836], ["Y", 0.6657, 0.7337, 0.7518], ["O", 0.4122, 0.9887, 0.7846], ["Pr", 0.6615, 0.7458, 0.5753], ["O", 0.8178, 0.6813, 0.6225], ["O", 0.0905, 0.4903, 0.6185], ["Pr", 0.7452, 0.4836, 0.4888], ["Y", 0.2577, 0.2376, 0.7166], ["O", 0.5543, 0.2491, 0.6245], ["Y", 0.9568, 0.6041, 0.5819], ["O", 0.4574, 0.22, 0.7339], ["Y", 0.0773, 0.2745, 0.6293], ["O", 0.2166, 0.1912, 0.866], ["Y", 0.3741, 0.1555, 0.6134], ["O", 0.6599, 0.9029, 0.7966], ["Pr", 0.101, 0.4021, 0.5151], ["O", 0.1634, 0.0942, 0.6124], ["O", 0.0137, 0.724, 0.8287], ["Y", 0.8092, 0.8824, 0.6592], ["Y", 0.1593, 0.5526, 0.6793], ["O", 0.7557, 0.4115, 0.6196], ["Y", 0.8916, 0.9802, 0.9162], ["O", 0.7623, 0.3561, 0.7058], ["Y", 0.6012, 0.3841, 0.7525], ["Y", 0.0788, 0.7759, 0.5007], ["O", 0.3709, 0.9709, 0.6385], ["Y", 0.8984, 0.5408, 0.833], ["O", 0.2619, 0.5416, 0.8537], ["O", 0.4587, 0.3207, 0.8725], ["O", 0.0184, 0.2696, 0.9485], ["O", 0.1245, 0.6111, 0.5376], ["Pr", 0.3942, 0.2004, 0.8145], ["O", 0.115, 0.6356, 0.4306], ["O", 0.4937, 0.4425, 0.4588], ["O", 0.0378, 0.5117, 0.7828], ["Y", 0.2182, 0.924, 0.7725], ["Y", 0.2566, 0.0198, 0.8957], ["O", 0.1958, 0.1403, 0.7806], ["Pr", 0.5083, 0.735, 0.4837], ["O", 0.6374, 0.338, 0.5351], ["O", 0.6231, 0.873, 0.5187], ["O", 0.0026, 0.9235, 0.7752], ["O", 0.1936, 0.7152, 0.7492], ["O", 0.5478, 0.7332, 0.9576], ["Y", 0.5706, 0.4275, 0.5927], ["O", 0.8255, 0.7627, 0.7115], ["O", 0.8482, 0.0768, 0.5356], ["Y", 0.4844, 0.8821, 0.8384], ["O", 0.6238, 0.6068, 0.424], ["Y", 0.7808, 0.2404, 0.8288], ["O", 0.9032, 0.7813, 0.5365], ["O", 0.979, 0.9256, 0.4579], ["O", 0.7344, 0.5382, 0.9583], ["O", 0.1234, 0.1163, 0.4339], ["O", 0.6112, 0.1976, 0.7963], ["Y", 0.9842, 0.7054, 0.7549], ["Pr", 0.1219, 0.7285, 0.8834], ["Y", 0.3405, 0.9616, 0.521], ["O", 0.2588, 0.2906, 0.4682], ["O", 0.4462, 0.9626, 0.4606], ["O", 0.4561, 0.048, 0.8741], ["O", 0.986, 0.9094, 0.6282], ["Pr", 0.3092, 0.6184, 0.5808], ["O", 0.0404, 0.2486, 0.6983], ["Pr", 0.4691, 0.7973, 0.6597], ["O", 0.8927, 0.4608, 0.5403], ["Y", 0.5799, 0.0414, 0.7496], ["O", 0.0696, 0.9623, 0.8829], ["O", 0.8635, 0.06, 0.8519], ["Y", 0.6824, 0.6831, 0.9096], ["Y", 0.972, 0.0737, 0.7281], ["O", 0.232, 0.4348, 0.7277], ["O", 0.442, 0.4582, 0.7925], ["O", 0.7402, 0.5204, 0.8754], ["Y", 0.0107, 0.0328, 0.5734], ["O", 0.5366, 0.7002, 0.8626], ["O", 0.9682, 0.4731, 0.4602], ["Y", 0.4458, 0.3041, 0.5099], ["O", 0.3909, 0.7771, 0.5429], ["O", 0.9257, 0.1947, 0.7779], ["Pr", 0.1637, 0.3848, 0.8965], ["O", 0.9789, 0.8198, 0.9561], ["Y", 0.562, 0.188, 0.9082], ["Y", 0.8508, 0.8731, 0.8239], ["O", 0.8139, 0.6868, 0.7924], ["O", 0.7649, 0.7497, 0.459], ["O", 0.781, 0.0566, 0.6989], ["O", 0.3912, 0.1373, 0.5445], ["O", 0.1637, 0.9965, 0.71], ["O", 0.1271, 0.6442, 0.9849], ["O", 0.553, 0.8644, 0.7179], ["Y", 0.4663, 0.5101, 0.8552], ["O", 0.8669, 0.3814, 0.9921], ["O", 0.2689, 0.287, 0.6516], ["O", 0.8034, 0.8273, 0.8877]]}, "definitions": "The barrier for holes is the channel's valence edge less the insulator's, and that for electrons is the insulator's conduction edge less the channel's. By our own rule, the glass's valence edge passes over one filled level for every 20 anions, which in oxides usually puts it 0.2 to 0.7 eV under the highest, and with nitrogen can put it further. Its conduction edge passes over up to as many empty levels that are spread over fewer than ten atoms.", "run_times": ["r²SCAN and HSE06 on the channel's crystal in our DFT code (8 atoms): 26 s on 16 vCPUs (Intel Xeon).", "melt, quench and vibrations of the glass with PET-MAD, 6 runs (100 atoms): 2,038 to 2,684 s each on 4 vCPUs (AMD EPYC).", "r²SCAN relaxation of the glass in our DFT code, 6 runs (100 atoms): 202 to 702 s each on 16 vCPUs (AMD EPYC).", "levels of the glass in our DFT code, once with HSE06 and twice with dielectric-dependent PBE0, 6 runs (100 atoms): 234 to 413 s each on 16 vCPUs (AMD EPYC, Intel Xeon).", "melt and quench of the insulator on the channel with PET-MAD, 10 runs (214 atoms): 540 to 1,103 s each on 16 vCPUs (AMD EPYC, Intel Xeon).", "r²SCAN relaxation of the stack in our DFT code, 10 runs (214 atoms): 130 to 436 s each on 16 vCPUs (AMD EPYC, Intel Xeon)."]}